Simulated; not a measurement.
{"fragment": "CH3", "formula": "CH3", "covered_by": "C2H5*, 8 in the cell, or 5.9 a nm²", "face": "Ru(10-15)", "about": "Part of a network of reactions for the thermal atomic layer deposition of Ru on itself. The slab was cut from the crystal at rev-vdW-DF2's lattice (a = 2.711, c = 4.276 Å), and is 7.2 Å thick, with its lowest 50% of atoms held. It has narrow (0001) terraces, between steps of both close-packed sorts. In rev-vdW-DF2's tests of this slab with Cl, CO and an adatom, a finer k-mesh than the energies' moved an energy of adsorption by up to 0.01 eV (0.6%), a wider cell (where the site was the same) by 0.01 eV (0.6%), and more held layers by 0.13 eV (7.0%), where the percentages are of those energies' mean size.", "method": "Plane-wave PAW DFT in our DFT code. rev-vdW-DF2 made the structures and vibrations, from starts that learned potentials proposed, and r²SCAN+rVV10, optB88-vdW and RPBE are single points on those structures. optB88-vdW is close kin to rev-vdW-DF2, so their agreement shows little. RPBE has no dispersion, so it binds large fragments too weakly, to the slab and to each other. A star marks what is adsorbed. Energies are electronic, with no zero-point energy unless they say so. PET-MAD ran with D3 dispersion. The slab is Ru80, with its lowest 40 atoms held, in a cell of 1.35 nm² by 25 Å, with a dipole correction. Its k-mesh is 2×2 shifted for structures and 3×3 for energies, which are extrapolated from a Gaussian smearing of 0.2 eV. Each energy had a search for lower electronic states. rev-vdW-DF2's also tested for a magnet, and the other methods have spin only where it found one. In a bond or a structure the slab's atoms are marked (s) and the layer's (l), and z is from the slab's highest atom under the layer alone. Atoms count as bonded within 1.22 times the sum of their covalent radii plus 0.1 Å, and hollows of different stacking aren't told apart. Wavenumbers are with the slab held still, so by the reduced mass the stretch of a bond to one of its atoms is too low, by up to about half where that atom is much the lighter. The layer is held still too, so the stretch of a heavy atom's bond to one of its light atoms can be several times too low. The layer's copies are spectators, and whatever the equation names is added to them. Every structure has that same count, which stay whole on the slab but are arranged anew, and its energy is taken against the layer alone, as its own search arranged it, which needn't be the lowest way. What is added can squeeze the spectators into the rest of a small cell, which can cost more than on a wide face at this coverage. Only a metal atom that is added, bare or in a complex, may bond to spectators, and not if one of its ligands is their like. Any other bond to one counts as another species, and so as another step. Whether such a layer would form, or last at a process's temperature, isn't tested here.", "the_layer_alone_in_rev-vdW-DF2": {"copies_by_their_bonds": {"C to 2 Ru; H to 1 Ru": 3, "C to 1 Ru": 2, "C to 3 Ru; H to 1 Ru (×2)": 1, "C to 2 Ru": 1, "C to 3 Ru": 1}}, "known_errors": ["Against 9 binding energies of H, O and small molecules on Ru, Rh and Ir, derived from measurements, the mean absolute error was 0.33 eV (29% of the mean size) in rev-vdW-DF2, 0.49 (43%) in r²SCAN+rVV10, 0.33 (29%) in optB88-vdW and 0.29 (25%) in RPBE. In rev-vdW-DF2, all of them were too strong. RPBE's error is mostly that of NH₃ and two alkanes, which it binds too weakly or not at all. In rev-vdW-DF2, 7 differences between them of over 0.2 eV (0.61 on average) were 25% off, and 100% had the right sign. So rev-vdW-DF2 missed our pass mark (0.2 eV and 25%, with differences under 50% off and 85% right in sign). Trends between faces are barely tested. No measured case had a halogen, a precursor or a large ligand, or was on Mo or a compound.", "That check is of clean faces. Among spectators only two values were checked, water's binding among O on Ru and CO's barrier to burning among O on Rh (with 0.44 of a layer, against the measured 0.5), and the mean absolute error was 0.18 eV (20% of the mean size) in rev-vdW-DF2, 0.33 (37%) in r²SCAN+rVV10, 0.18 (21%) in optB88-vdW and 0.27 (30%) in RPBE. These are too few for a pass.", "A lower arrangement may exist. A fragment that is no step's reactant has seldom had such a start.", "Of 161 random states and tops on covered faces, a search twice as long from another seed found one lower by over 0.1 eV for 29 (18%), by 1.12 eV at most, and only a higher one for 25. It found one for 1 of the 2 that had none.", "In 14 random cases with no spin in the narrower cells, VASP's r²SCAN+rVV10 gave the saddles' heights over their two ends within 0.008 eV of this program's on average (1.0% of their mean size), and 0.04 eV at worst."], "search": "The learned potential PET-MAD relaxed 64 starts, and then 48 changes to the lowest. Some were set aside, as a spectator broke up (15 starts). Another learned potential relaxed the lowest again. DFT relaxed 5 of the proposed structures.", "reaction": "CH3(g) → CH3*", "its_energy_eV": {"covered": {"rev-vdW-DF2": -1.75, "r²SCAN+rVV10": -1.71, "optB88-vdW": -1.7, "RPBE": -0.59, "range": "1.16 eV, 81% of their mean size (0.05 eV without RPBE)", "signs": "agree"}, "clean": {"rev-vdW-DF2": -2.63, "r²SCAN+rVV10": -2.6, "optB88-vdW": -2.55, "RPBE": -2.11}}, "rise_from_the_clean_face_eV": {"rev-vdW-DF2": 0.88, "r²SCAN+rVV10": 0.89, "optB88-vdW": 0.85, "RPBE": 1.52, "range": "0.67 eV, 65% of their mean size (0.04 eV without RPBE)", "signs": "agree"}, "in_rev-vdW-DF2": {"bonded": "C to 1 Ru", "bonded_on_the_clean_face": "C to 2 Ru; H to 1 Ru", "bonds_to_the_slab_Å": {"C1–Ru(s)": [2.14]}, "own_bonds_Å": {"C1–H2": 1.1, "C1–H3": 1.1, "C1–H4": 1.1}, "bader_charge_e": -0.27, "bader_charges_e": {"C1": -0.22, "H2": -0.03, "H3": -0.01, "H4": -0.01}, "work_function_eV": {"the_layer_alone": 3.86, "with_it": 3.78}, "wavenumbers_cm-1": "123 185 220 437 619 677 1117 1380 1388 2914 2995 3007", "to_the_nearest_spectators_Å": ["H3–H(l) 2.21", "H2–H(l) 2.30", "H3–H(l) 2.48"], "structure_Å": "C1 0.00 0.00 1.54; H2 0.59 -0.56 2.28; H3 -0.26 0.98 1.98; H4 -0.93 -0.55 1.32; Ru(s) 1.15 0.37 -0.23; H(l) -1.27 2.69 1.01; H(l) 1.72 -2.40 1.50; H(l) 0.64 3.25 1.54"}, "run_times": ["a search for a fragment's layers with the learned potential PET-MAD (178 atoms): 8,970 s on 16 vCPUs (AMD EPYC).", "anneals by molecular dynamics, and relaxations with a learned potential, and not DFT (136 atoms): 132 s on one shared H100.", "relaxations with a learned potential, and not DFT, 2 runs (136 to 140 atoms): 2 to 3 s each on one shared H100.", "rev-vdW-DF2 relaxation of a slab in our DFT code, 10 runs (136 to 140 atoms): 222 to 565 s each on 16 vCPUs (AMD EPYC, Intel Xeon).", "rev-vdW-DF2 single point on a slab in our DFT code, with a search for lower electronic states, 3 runs (136 to 140 atoms): 41 to 1,577 s each on 16 vCPUs (AMD EPYC, Intel Xeon).", "a search for a fragment's poses with the learned potential PET-MAD (84 atoms): 162 s on 16 vCPUs (Intel Xeon).", "a search for a fragment's poses among spectators with the learned potential PET-MAD (140 atoms): 1,680 s on 16 vCPUs (Intel Xeon).", "r²SCAN+rVV10 single point on a slab in our DFT code, with a search for lower electronic states, 2 runs (136 to 140 atoms): 219 to 614 s each on 16 vCPUs (AMD EPYC, Intel Xeon).", "optB88-vdW single point on a slab in our DFT code, with a search for lower electronic states, 2 runs (136 to 140 atoms): 66 to 120 s each on 16 vCPUs (AMD EPYC, Intel Xeon).", "RPBE single point on a slab in our DFT code, with a search for lower electronic states, 2 runs (136 to 140 atoms): 96 to 147 s each on 16 vCPUs (AMD EPYC, Intel Xeon).", "rev-vdW-DF2 force constants of an adsorbate by finite differences in our DFT code (140 atoms): 934 s on 16 vCPUs (Intel Xeon)."]}